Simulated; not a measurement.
{"formula": "Pr3RuO7", "space_group": "Amm2", "property": "surface energy and band edges", "of": {"face": "(1 1 1)", "terminations": ["O, with O at 0.57 Å and RuO at 0.68 Å beneath it as cut", "O, with Pr at 0.25 Å, O at 0.54 Å and PrO at 0.86 Å beneath it as cut"]}, "method": {"name": "r²SCAN on a slab", "program": "our DFT code"}, "notes": ["The cut parts a slightly buckled plane of atoms, and a face that ends in the whole plane can have very different values.", "The cut breaks 16.8 Pr–O (2.30 to 3.08 Å) and 3.1 Ru–O (1.99 Å) bonds per nm², for the two new faces together.", "The slab's two sides differ, so its energy and stress are their means, and any pair of numbers is in the order of the terminations.", "The slab is bare and stoichiometric. A learned potential (PET-OMat) chose its cut.", "The remaining notes are on the crystal's structure and ground state.", "Pr is calculated as trivalent, with its 4f electrons held in the core, so their moment and levels are left out. Its PAW file is pslibrary's, regenerated with an added f projector that was set by agreement with VASP.", "Pr's filled 4f level can really lie above the anions' bands, and narrow the gap greatly.", "r²SCAN can choose the wrong magnetic order, or give one to a crystal that really has none."], "caution": "Some of these results are doubtful; see the notes after them.", "structure": {"cell": {"a": 7.563, "b": 11.047, "c": 7.537}, "sites": [["Pr", "4c", 0.2476, 0, 0], ["Pr", "4d", 0, 0.2177, 0.3402], ["Pr", "4e", 0.5, 0.2241, 0.7189], ["Ru", "4c", 0.2515, 0, 0.533], ["O", "2a", 0, 0, 0.4578], ["O", "2b", 0.5, 0, 0.6184], ["O", "4d", 0, 0.1329, 0.058], ["O", "4e", 0.5, 0.1306, 0], ["O", "8f", 0.2107, 0.124, 0.7196], ["O", "8f", 0.2938, 0.1259, 0.3618]], "relaxed_in": "r²SCAN", "starting_structure": "a measured one from the Crystallography Open Database", "slab": {"atoms": 132, "thickness_A": 28.8, "surface_cell": {"a": 6.69, "b": 10.09, "gamma": 76.0}}}, "values": {"mean_surface_energy_J_per_m2": null, "ionisation_energy_eV": null, "electron_affinity_eV": null}, "ground_state": {"method": "r²SCAN", "program": "our DFT code", "energy_above_hull_meV_per_atom": 0, "magnetic_order_without_4f_moments": "antiferromagnetic"}, "notes_on_the_results": {"notes": ["As cut, the slab has an electric field inside, from a polar cut or from charge that passes between its sides, and it wasn't relaxed. Another termination of this face needn't have one. Such a field tilts a slab's levels, and makes its energy depend on its thickness. So its figures are unreliable, and none is given as a value.", "The remaining notes are on the crystal's structure and ground state.", "The crystal's relaxation began in space group Cmcm with 22 atoms in the primitive cell, and didn't keep that symmetry.", "The pattern of the opposed spins is in doubt, since the order that was lowest in rougher runs seems to lack a change of structure by which the ground state gained.", "Without a U, the gap in r²SCAN of a compound with moments on an open d shell can be several times too narrow.", "The ground state leaves out spin–orbit coupling, which is strong on Ru, and can change or remove the moments, and with them the order and any gap."], "on_the_method": {"known_error": "None applies, since it gives no value."}}, "run_times": {"this_property": ["The learned potential PET-OMat, first guess at the structure, which DFT may not use (44 atoms): 14 s on 4 vCPUs (AMD EPYC).", "The learned potential PET-OMat, screening and relaxations of candidate slabs, 5 runs: from 89 s (at most 96 atoms, 1 face) to 9.8 min (at most 200 atoms, 8 faces) on 16 vCPUs, summing to 19 min.", "Our DFT code, r²SCAN single point, 22 runs (spin-polarised): from 31 s (44 atoms, 16 k-points) to 23 min (264 atoms, 6 k-points, cell with vacuum) on 16 vCPUs, summing to 2.2 h.", "Our DFT code, r²SCAN single point, 8 runs (spin-polarised): from 5.3 min (44 atoms, 378 k-points) to 84 min (264 atoms, 20 k-points, cell with vacuum) on 32 vCPUs, summing to 4.3 h.", "Our DFT code, r²SCAN relaxation in a fixed cell, 6 runs (spin-polarised, cell with vacuum): from 3.1 min (88 atoms, 6 k-points, 8 steps) to 11 min (176 atoms, 4 k-points, 10 steps) on 16 vCPUs (AMD EPYC), summing to 42 min.", "Our DFT code, r²SCAN relaxation in a fixed cell, 4 runs (spin-polarised, cell with vacuum): from 10 min (132 atoms, 24 k-points, 9 steps) to 73 min (264 atoms, 9 k-points, 8 steps) on 32 vCPUs, summing to 1.9 h.", "Our DFT code, r²SCAN single point with band energies, 2 runs (spin-polarised): 25 s (44 atoms, 12 k-points, bands at 1 k-point) and 8.2 min (132 atoms, 15 k-points, bands at 17 k-points, cell with vacuum) on 16 vCPUs (AMD EPYC).", "Our DFT code, r²SCAN single point with band energies, 3 runs (spin-polarised, cell with vacuum): from 28 min (264 atoms, 6 k-points, bands at 14 k-points) to 66 min (264 atoms, 20 k-points, bands at 14 k-points) on 32 vCPUs (Intel Xeon), summing to 2.1 h.", "Our DFT code, HSE06 single point with band energies (44 atoms, 12 k-points, bands at 3 k-points, spin-polarised): 9.3 min on 32 vCPUs (AMD EPYC).", "Our DFT code, HSE06 single point, unfinished (88 atoms, 6 k-points, spin-polarised, cell with vacuum): 8.3 h on 32 vCPUs (AMD EPYC).", "Together these used 591 vCPU-hours.", "These runs were for 7 cuts of its faces together."]}}